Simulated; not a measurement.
{"formula": "TaVMn4", "space_group": "F-43m", "property": "magnetic ground state among collinear orders", "method": {"name": "r²SCAN", "program": "dft", "known_error": "On metals of V to Ni other than oxides and halides in our tests, it told rightly whether a magnet has a net moment or is an antiferromagnet in 82 of 96, made strong magnets' net moments 14% too large on average, and gave moments to 13 of 22 that have no magnetic order. Its competing phases and elements may have used any of our builds. Put on one zero, their energies agreed within 0.13 meV per atom in nine of ten, but about one magnetic run in fifty ended in another state."}, "notes": ["The moments are spins alone, and a site's is that within a sphere whose radius is about 0.4 of its atom's shortest bond.", "The values with spin–orbit coupling rest on a further run, with no atom moved and the spins started along c. All the others leave it out.", "Plain r²SCAN's moments in the antiferromagnetic metals that we tested were about right where the measured ones are large, but 1 to 2 μB too high where those are about 2 μB or less. Plain r²SCAN also gives moments, small or large, to many metals that have no magnetic order."], "caution": "Some of these results are doubtful; see the notes after them.", "values": {"magnetic_order": "antiferromagnetic", "kind_of_order_is_decided_in_this_method": true, "net_moment_μB_per_formula_unit": 0.0, "site_moments_μB": {"V": [1.79, -1.79], "Mn": [2.48, -2.48]}, "with_spin_orbit": {"sizes_of_spin_moments_μB": {"V": 1.78, "Mn": 2.47}}, "without_it_on_the_same_k_points": {"sizes_of_spin_moments_μB": {"V": 1.79, "Mn": 2.48}}, "list_of_orders": [{"order": "the ground state's order (spins opposed in 1/3 of the Mn–Mn pairs at 2.40 Å, 2/3 of the Mn–V pairs at 2.82 Å and 2/3 of the Mn–Mn pairs at 4.16 Å)", "energy_meV_per_magnetic_atom": -20}, {"order": "spins opposed in 2/3 of the Mn–Mn pairs at 2.40 Å, half of the Mn–V pairs at 2.82 Å and 2/3 of the Mn–Mn pairs at 4.16 Å (1.3 μB on V)", "energy_meV_per_magnetic_atom": -9.8}, {"order": "spins opposed in half of the Mn–Mn pairs at 2.40 Å, 3/4 of the Mn–V pairs at 2.82 Å and half of the Mn–Mn pairs at 4.16 Å", "energy_meV_per_magnetic_atom": -6.2}, {"order": "Mn opposed to V (spins opposed in none of the Mn–Mn pairs at 2.40 Å, all of the Mn–V pairs at 2.82 Å and none of the Mn–Mn pairs at 4.16 Å)", "energy_meV_per_magnetic_atom": 0}]}, "structure": {"cell": {"a": 6.872}, "sites": [["Ta", "4a", 0, 0, 0], ["V", "4c", 0.25, 0.25, 0.25], ["Mn", "16e", 0.624, 0.624, 0.624]], "relaxed_in": "r²SCAN", "starting_structure": "a calculated one from the Alexandria database"}, "ground_state": {"method": "r²SCAN", "program": "dft", "energy_above_hull_meV_per_atom": 148}, "notes_on_the_results": {"notes": ["By their coarse meshes of k-points, the list's energies can be several meV off.", "Spins are opposed in 2/3 of the Mn–Mn pairs at 2.41 Å and in none at 2.45 Å.", "This is the lowest state found from 16 collinear starts. The list's distances and energies, per V or Mn atom, are from rougher runs with fewer k-points, on the structure relaxed from parallel spins. With the two compared states relaxed and with the full k-points, this state lies 38 meV per V or Mn atom below the state that parallel spins led to. Some spins of a parallel start turned over by themselves, so there is no relaxed parallel state to compare with. The list leaves out further states, from +12.5 up.", "In its magnetic order, a distortion strains the crystal by up to 0.3% and shifts atoms by up to 0.04 Å, which is averaged out in the structure that is given."]}}